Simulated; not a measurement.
{"formula": "ZrAgZnSn", "space_group": "Pmmm", "property": "orbital make-up of the electronic states", "method": {"name": "r²SCAN, with Löwdin's projections of the states", "program": "our DFT code", "known_error": "In our tests on 61 crystals, our DFT code and VASP agreed within 0.05 eV on a centre and 1 point on a share nine times in ten, but another choice of orbitals often changes a share by 10 to 60% of itself, and typically moves a centre by 0.1 eV, or by 0.3 for an early metal's d and 0.7 for a metal's p."}, "notes": ["Our DFT code projects the states on free atoms' orbitals, made orthogonal by Löwdin's method, and our own script averages over energy, so counts and shares are approximate.", "A shell's centre is the mean energy of the middle 80% of its filled states, over all its element's atoms, and its marks are the means around their 10% and 90% points. Its count includes its share of the bonds, so a formally empty shell has one too.", "In our tests against measurement (in arXiv:1505.05245 and arXiv:2007.11150), r²SCAN put the d states of Zn and Cd 1.6 to 3.2 eV too high.", "Energies are from the Fermi level, and states are counted down to −12 eV, or −17 for Zr 4d, Zn 3d, Sn 5s and Sn 5p. A shell may have gaps between its marks, so its centre is a mean and needn't be a level. Weight in a distant band can pull a mark far out, and the centre too.", "Densities of states are of both spins, and are converged to about 5%, except beside narrow peaks and in dips. Those at the Fermi level are averaged over about 0.1 eV, so beside a steep edge they take in its tail.", "The rest of the states lies in shells that aren't named, such as most elements' outer s, or in no orbital, as between the atoms. Most metals' empty p shells aren't projected on, so their neighbours' counts and shares take in part of that weight.", "These states are calculated without spin–orbit coupling, which would split Sn 5p."], "structure": {"cell": {"a": 4.115, "b": 4.227, "c": 4.387}, "sites": [["Zr", "1a", 0, 0, 0], ["Ag", "1g", 0, 0.5, 0.5], ["Zn", "1d", 0.5, 0, 0.5], ["Sn", "1f", 0.5, 0.5, 0]], "relaxed_in": "r²SCAN", "starting_structure": "a calculated one from the Alexandria database"}, "values": {"filled_shells": {"Zr 4d": {"electrons_per_atom": 3.5, "centre_eV": -2.08, "lower_mark_eV": -6.1, "upper_mark_eV": -0.4}, "Ag 4d": {"electrons_per_atom": 9.8, "centre_eV": -5.2, "lower_mark_eV": -5.9, "upper_mark_eV": -3.9}, "Zn 3d": {"electrons_per_atom": 10.0, "centre_eV": -7.47, "lower_mark_eV": -7.6, "upper_mark_eV": -7.2}, "Sn 5s": {"electrons_per_atom": 1.5, "centre_eV": -8.01, "lower_mark_eV": -9.6, "upper_mark_eV": -3.5}, "Sn 5p": {"electrons_per_atom": 3.1, "centre_eV": -3.38, "lower_mark_eV": -6.4, "upper_mark_eV": -1.2}}, "states_at_the_fermi_level_per_eV_per_atom": 0.33, "mean_states_per_eV_per_atom_in_ranges_from_the_fermi_level": {"−1.5 to 0 eV": 0.46, "−0.3 to 0 eV": 0.31, "0 to 0.3 eV": 0.35, "0 to 1.5 eV": 0.38}, "shares_at_the_fermi_level_percent": {"Zr 4d": 68, "Sn 5p": 9, "Ag 4d": 4, "Zn 3d": 1, "Sn 5s": 1, "the rest": 18}, "states_at_the_fermi_level_per_eV_per_atom_of_its_element": {"Zr 4d": 0.88, "Ag 4d": 0.047, "Zn 3d": 0.008, "Sn 5s": 0.007, "Sn 5p": 0.12}}, "ground_state": {"method": "r²SCAN", "program": "our DFT code", "energy_above_hull_meV_per_atom": 40, "magnetic_order": "none"}, "notes_on_the_results": {"notes": ["Within 1.5 eV of the Fermi level the density of states, per eV and atom and averaged over about 0.1 eV, is highest (0.73) at the upper end of that range. Within 1.5 eV of the Fermi level it is lowest (0.28) at +0.90 eV."]}, "run_times": {"this_property": ["Our DFT code, r²SCAN single point with density of states (4 atoms, 648 k-points, 3,840-point k-mesh for the density of states): 35 s on 4 vCPUs (AMD EPYC)."]}}